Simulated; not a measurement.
{"formula": "Rb8Fe2O7", "space_group": "P2_1/c", "property": "surface energy and band edges", "of": {"face": "(1 0 0)", "termination": "half a plane of Rb, with O at 1.33 Å, half a plane of Rb at 1.68 Å and 3 Rb at 2.50 Å beneath it as cut"}, "method": {"name": "r²SCAN+U (U = 2.5 eV on Fe) on a slab", "program": "dft"}, "notes": ["The cut isn't flat, but goes round some atoms.", "The cut breaks 13.3 Rb–O (2.76 to 2.92 Å) bonds per nm², for the two new faces together.", "With a U, the d or f electrons at a face may have several states, and no other was sought.", "The slab is bare and stoichiometric. A learned potential (PET-OMat) chose its cut and starting positions, from which r²SCAN+U relaxed it, with its middle held.", "The remaining notes are on the crystal's structure and ground state.", "In our tests on oxides, the gap in r²SCAN with a U missed measured ones by 0.5 eV on average, and was about as often too wide as too narrow.", "r²SCAN+U can choose the wrong magnetic order, or give one to a crystal that really has none."], "caution": "Some of these results are doubtful; see the notes after them.", "structure": {"cell": {"a": 6.975, "b": 17.394, "c": 6.916, "beta": 118.98}, "sites": [["Rb", "4e", 0.2188, 0.1904, 0.4533], ["Rb", "4e", 0.2293, 0.5046, 0.9601], ["Rb", "4e", 0.235, 0.7109, 0.9507], ["Rb", "4e", 0.3623, 0.0806, 0.0051], ["Fe", "4e", 0.142, 0.5965, 0.5012], ["O", "2a", 0, 0, 0], ["O", "4e", 0.0425, 0.1763, 0.9956], ["O", "4e", 0.1651, 0.6042, 0.2398], ["O", "4e", 0.4197, 0.5997, 0.7586]], "relaxed_in": "r²SCAN+U (U = 2.5 eV on Fe)", "starting_structure": "a calculated one from the Materials Project", "slab": {"atoms": 204, "thickness_A": 18.3, "surface_cell": {"a": 13.83, "b": 17.39, "gamma": 90.0}}}, "values": {"surface_energy_J_per_m2": null, "ionisation_energy_eV": null, "electron_affinity_eV": null}, "ground_state": {"method": "r²SCAN+U", "program": "dft", "energy_above_hull_meV_per_atom": 0, "magnetic_order": "antiferromagnetic"}, "notes_on_the_results": {"notes": ["The slab, or the cell that it's set against, may not have kept the crystal's state of spins and orbitals, since the slab has under a quarter of that cell's gap. So its figures are unreliable, and none is given as a value."], "on_the_method": {"known_error": "None applies, since it gives no value."}}, "run_times": {"this_property": ["The learned potential PET-OMat, first guess at the structure, which DFT may not use (68 atoms): 13 s on 4 vCPUs (Intel Xeon).", "The learned potential PET-OMat, screening and relaxations of candidate slabs, 6 runs: from 14 s (at most 96 atoms) to 11 min (at most 200 atoms, 6 faces) on 16 vCPUs, summing to 28 min.", "r²SCAN+U relaxation in a fixed cell, 6 runs (spin-polarised, cell with vacuum): from 4.2 min (68 atoms, 6 k-points, 6 steps) to 19 min (136 atoms, 2 k-points, 11 steps) on 16 vCPUs (Intel Xeon), summing to 68 min.", "r²SCAN+U relaxation in a fixed cell, 5 runs (spin-polarised, cell with vacuum): from 11 min (204 atoms, 4 k-points, 7 steps) to 47 min (204 atoms, 4 k-points, 14 steps) on 32 vCPUs, summing to 2.3 h.", "r²SCAN+U single point, 18 runs (spin-polarised): from 35 s (68 atoms, 6 k-points, cell with vacuum) to 26 min (204 atoms, 4 k-points, cell with vacuum) on 16 vCPUs, summing to 3.0 h.", "r²SCAN+U single point, 7 runs (spin-polarised, cell with vacuum): from 12 min (204 atoms, 6 k-points) to 90 min (204 atoms, 12 k-points) on 32 vCPUs (Intel Xeon), summing to 5.0 h.", "r²SCAN+U single point with band energies, 2 runs (6 k-points, spin-polarised): 61 s (68 atoms, bands at 1 k-point) and 15 min (136 atoms, bands at 17 k-points, cell with vacuum) on 16 vCPUs (Intel Xeon).", "r²SCAN+U single point with band energies, 3 runs (204 atoms, 6 k-points, spin-polarised, cell with vacuum): from 23 min to 43 min (both of those: bands at 10 k-points) on 32 vCPUs (Intel Xeon), summing to 94 min.", "HSE06 single point with band energies (68 atoms, 4 k-points, bands at 1 k-point, spin-polarised): 4.2 min on 32 vCPUs (AMD EPYC).", "HSE06 single point, 3 runs (2 k-points, spin-polarised, cell with vacuum): from 2.9 min (68 atoms) to 24 min (136 atoms) on 16 vCPUs, summing to 37 min.", "HSE06 single point, out of memory, 2 runs (136 atoms, spin-polarised, cell with vacuum): 19 s (4 k-points) and 25 s (2 k-points) on 16 vCPUs.", "Together these used 374 vCPU-hours.", "These runs were for 5 cuts of its faces together."]}}